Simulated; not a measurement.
{"formula": "ZrFeGe2", "space_group": "Pbam", "property": "relaxed structure and formation energy", "method": {"name": "r²SCAN", "program": "dft", "known_error": "On magnetic metals in our tests, it missed measured formation enthalpies by 0.08 eV per atom and volumes by 2% on average. Its competing phases and elements may have used any of our builds. Put on one zero, their energies agreed within 0.13 meV per atom in nine of ten, but about one magnetic run in fifty ended in another state."}, "notes": ["A learned potential took the relaxation's first steps, and DFT finished it. No distortion of lower symmetry was looked for, except any that an order of spins or orbitals brings, so the crystal may be unstable against one.", "The hull is built from a list of measured and predicted phases of these elements, in the same method. Most of those were relaxed by a learned potential and then loosely by DFT, which in a few left the potential's cell as it was.", "In our tests the cohesive energies of 22 transition metals missed by 0.4 eV per atom on average, and a compound carries its elements' errors in proportion.", "The states at the Fermi level are averaged over about 0.1 eV.", "A label such as Zr1 counts that element's sites, in the structure's order.", "The formation energy is relative to ω-Zr (lower in r²SCAN than its usual form), ferromagnetic bcc Fe and diamond Ge.", "Our list of phases has no other structure of this formula, so none was compared.", "r²SCAN puts the magnetic metals Cr, Fe and Co too low in energy beside many of their compounds, so one that has been made can seem unstable, most of all where that element is among its competing phases. In our tests, the formation energies of CoSb, Co₂P, Zr₂Co, HfCo₂, FeGe, FeSi and Cr₃Si lay about 0.1 to 0.2 eV per atom above measured ones, but those of Pt's alloys with Cr or Fe (CrPt₃, FePt, FePt₃ and Fe₃Pt) lay about as far below.", "r²SCAN can give a metal moments that are too large, or that the real one lacks, and can choose the wrong order."], "values": {"formation_energy_eV_per_atom": -0.478, "energy_above_hull_meV_per_atom": 9, "cohesive_energy_eV_per_atom": 5.01, "band_gap_eV": 0.0, "states_at_fermi_level_per_eV_per_atom": 0.46, "unenhanced_sommerfeld_coefficient_mJ_per_K2_per_mol_of_atoms": 1.09, "density_g_per_cm3": 7.64, "volume_Å3_per_atom": 15.88, "magnetic_order": "antiferromagnetic", "kind_of_order_is_decided_in_this_method": true, "net_moment_μB_per_formula_unit": 0.0, "dimensions_of_bonding": 3, "is_polar": false, "nearest_neighbours_Å": {"Fe–Ge": 2.45, "Ge–Ge": 2.49, "Zr–Ge": 2.76}, "neighbours": {"Zr1": "7 Ge at 2.76 to 2.93 Å, 6 Fe (2 at 3.13, 2 at 3.14 and 2 at 3.16 Å) and 4 Zr (2 at 3.39 and 2 at 3.41 Å)", "Zr2": "8 Ge at 2.76 to 2.93 Å, 4 Fe at 3.06 to 3.19 Å and 3 Zr (1 at 3.37, 1 at 3.39 and 1 at 3.41 Å)", "Fe1": "6 Ge (2 at 2.53, 2 at 2.54 and 2 at 2.57 Å), 2 Fe at 2.60 Å and 4 Zr (2 at 3.11 and 2 at 3.14 Å) [distorted icosahedron]", "Fe2": "6 Ge at 2.45 to 2.56 Å, 1 Fe at 2.60 Å and 5 Zr at 3.06 to 3.19 Å [distorted icosahedron]", "Ge1": "2 Fe at 2.45 Å, 2 Ge at 2.52 and 2.99 Å and 6 Zr (2 at 2.81 and 4 at 2.89 Å)", "Ge2": "4 Fe (2 at 2.52 and 2 at 2.53 Å), 5 Zr at 2.76 to 2.93 Å and 1 Ge at 2.99 Å", "Ge3": "2 Fe at 2.46 Å, 6 Ge (1 at 2.58 and 5 at 2.97 to 3.07 Å) and 4 Zr at 2.93 Å", "Ge4": "4 Fe (2 at 2.54 and 2 at 2.55 Å), 2 Zr at 2.83 Å and 2 Ge at 2.97 and 3.03 Å", "Ge5": "1 Ge at 2.49 Å, 3 Fe (2 at 2.56 and 1 at 2.57 Å) and 3 Zr (1 at 2.76, 1 at 2.85 and 1 at 2.87 Å)"}, "lowest_mixture_of_other_formulas": [{"formula": "Zr4Fe4Ge7", "space_group": "I4/mmm", "share_of_atoms": 0.682, "formation_energy_eV_per_atom": -0.512, "structure_is_from": "OQMD"}, {"formula": "ZrGe2", "space_group": "Cmcm", "share_of_atoms": 0.171, "formation_energy_eV_per_atom": -0.625, "structure_is_from": "the Materials Project"}, {"formula": "ZrFe6Ge6", "space_group": "P6/mmm", "share_of_atoms": 0.148, "formation_energy_eV_per_atom": -0.206, "structure_is_from": "the Materials Project"}], "energy_above_that_mixture_meV_per_atom": 9}, "structure": {"cell": {"a": 9.366, "b": 10.171, "c": 8.003}, "sites": [["Zr", "4g", 0.1692, 0.1823, 0], ["Zr", "8i", 0.1723, 0.4527, 0.2479], ["Fe", "4e", 0, 0, 0.2462], ["Fe", "8i", 0.0808, 0.7551, 0.2478], ["Ge", "4g", 0.0391, 0.6185, 0], ["Ge", "4g", 0.1302, 0.9007, 0], ["Ge", "4h", 0.0397, 0.6214, 0.5], ["Ge", "4h", 0.1232, 0.9031, 0.5], ["Ge", "8i", 0.1709, 0.1825, 0.3443]], "relaxed_in": "r²SCAN", "before_relaxation": {"source": "a calculated one from the Materials Project", "space_group": "Pbam", "cell": {"a": 9.233, "b": 10.24, "c": 7.989}, "sites": [["Zr", "4g", 0.1642, 0.1777, 0], ["Zr", "8i", 0.1731, 0.451, 0.2465], ["Fe", "4e", 0, 0, 0.2463], ["Fe", "8i", 0.0921, 0.7479, 0.2493], ["Ge", "4g", 0.04, 0.6209, 0], ["Ge", "4g", 0.1288, 0.897, 0], ["Ge", "4h", 0.0527, 0.6206, 0.5], ["Ge", "4h", 0.1228, 0.8986, 0.5], ["Ge", "8i", 0.1571, 0.1806, 0.3437]]}}, "notes_on_the_results": {"notes": ["The relaxed crystal is itself among the listed phases, one from the Materials Project, and the Materials Project or the COD lists a sample in its space group."]}, "run_times": {"relaxation_and_ground_state": ["The learned potential PET-OMat, first guess at the structure, which DFT may not use (48 atoms): 8 s on 4 vCPUs (Intel Xeon).", "r²SCAN single point, 72 runs: from 21 s (48 atoms, 72 k-points, light settings) to 2.7 min (96 atoms, 36 k-points, spin-polarised, light settings) on 16 vCPUs (AMD EPYC), summing to 1.9 h.", "r²SCAN relaxation, 3 runs (48 atoms, 54 k-points, spin-polarised, 6 steps): 1.8 to 3.8 min each on 16 vCPUs (AMD EPYC), summing to 9.1 min.", "r²SCAN single point with band energies (48 atoms, 120 k-points, bands at 93 k-points, spin-polarised): 6.9 min on 16 vCPUs (AMD EPYC).", "Together these used 35 vCPU-hours."]}}